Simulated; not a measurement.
{"formula": "LuFe2O4", "space_group": "C2/m", "property": "band gap", "method": {"name": "HSE06, without phonons or spin–orbit coupling", "program": "dft", "known_error": "In our tests on 44 magnetic insulators of 3d metals, HSE06 missed the measured gap, mostly an edge of absorption, by 0.7 eV on average, and was usually too wide."}, "notes": ["Whether the gap is direct is judged in the zone of the magnetic cell, which is twice as large as the crystal's primitive cell and folds its bands.", "HSE06 can hold up moments and open a false gap in a compound that is really a metal, as many with one d electron or a mixed valence are.", "The remaining notes are on the crystal's structure and ground state.", "r²SCAN+U can choose the wrong magnetic order, or give one to a crystal that really has none.", "With a U, an order of the d orbitals can distort a crystal far more than it really does."], "caution": "The crystal's structure or ground state is in some doubt; see the notes after the results.", "structure": {"cell": {"a": 5.972, "b": 3.451, "c": 8.577, "beta": 103}, "sites": [["Lu", "2a", 0, 0, 0], ["Fe", "4i", 0.2152, 0, 0.6418], ["O", "4i", 0.1294, 0, 0.3851], ["O", "4i", 0.2938, 0, 0.877]], "relaxed_in": "r²SCAN+U (U = 2.5 eV on Fe)", "starting_structure": "a calculated one from the Materials Project"}, "values": {"band_gap_eV": 0.66, "gap_type": "direct", "least_direct_gap_eV": 0.66, "sizes_of_the_largest_moments_within_atomic_spheres_μB": {"Fe": 3.69, "O": 0.14}}, "measured": ["The measured optical gap is about 0.5 eV, the onset of charge transfer from Fe²⁺ to Fe³⁺, at an unstated temperature, from optical transmittance, on a single crystal, taken here to be of the form with space group R-3m (Xu et al., arXiv:0809.4483, 2008).", "A measured optical gap includes the effect of vibrations, which usually narrow it, by as much as 1 eV in the widest gaps. The exciton's binding lowers it too, and only some calculations include that. It can lie above a calculated one where the gap is indirect or forbidden, or where it is read from a Tauc plot, which depends on the kind of transition that is assumed.", "Measured on LuFe2O4 (R-3m): band gap 0.5 eV (optical spectroscopy)."], "ground_state": {"method": "r²SCAN+U", "program": "dft", "energy_above_hull_meV_per_atom": 52, "band_gap_eV": 0.0, "magnetic_order": "antiferromagnetic"}, "notes_on_the_results": {"notes": ["The structure was relaxed as a metal's, since r²SCAN+U leaves it no gap.", "The remaining notes are on the crystal's structure and ground state.", "The crystal's structure is within 0.1 Å of space group R-3m.", "The crystal's relaxation began in space group R-3m with 7 atoms in the primitive cell, and didn't keep that symmetry.", "Another structure of this formula, one from the Materials Project in space group P-1, lies 31 meV per atom below the crystal.", "The lowest calculated mixture of competing phases rests on the fitted energy of Fe, with which that metal's compounds are usually off by 0.1 eV for each of its atoms, and seldom by over 0.3. Alloys and other metal-rich compounds of Fe are left out in r²SCAN+U, and one of them might lower the mixture.", "The crystal comes out as a metal with its U, which suits insulators: a U favours moments, and an order of charges or orbitals that would open a gap can be missed."]}, "run_times": {"this_property": ["HSE06 single point with band energies, 5 runs (14 atoms, 96 k-points, spin-polarised): from 1.7 min (bands at 7 k-points) to 2.7 min (bands at 8 k-points) on 16 vCPUs (AMD EPYC), summing to 9.9 min.", "PBEsol+U single point, 2 runs (14 atoms, 20 k-points, spin-polarised): 7 s each on 4 vCPUs (AMD EPYC).", "PBEsol+U search for the lowest filling of the orbitals (14 atoms, 20 k-points, spin-polarised, light settings): 94 s on 4 vCPUs (AMD EPYC).", "Together these used 2.8 vCPU-hours."]}}